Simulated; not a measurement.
{"material": "amorphous Sc₂O₃ on InGaAs₂", "family": "amorphous oxides melted in DFT on cubic channels", "design": {"channel": "InGaAs2", "host": "Sc", "guest": null, "share": 0.3, "nitrogen": 0}, "what": "one periodic stack of amorphous Sc₂O₃ and InGaAs₂(001), with two interfaces", "formula": "Ga24In24Sc58As40O99", "method": "A stack is periodic, with two abrupt interfaces on InGaAs₂(001), and has no native oxide, interlayer, hydrogen or fixed charge. Both of the channel's faces end in Ga and In. The insulator has just enough extra anions to take the electrons of the faces' cut bonds. The channel is an unstrained, ordered cell of eight atoms, and not a random alloy. The insulator was first melted and quenched between the faces by the learned potential PET-MAD. It was melted again by Langevin dynamics in r²SCAN (420 eV, Γ point, steps of 3 fs, every mass set to 25 u), for 3.6 ps at 4500 K, and cooled over 8.1 ps. The channel was held as the potential had left it, and its outer three planes were freed below 1100 K. Then r²SCAN relaxed it for up to about eight steps at one k-point, with the channel's inner planes held, and lined up the two sides by the potentials at their atoms. The insulator's edges are medians over 6 cells of the glass alone, which PET-MAD quenched and r²SCAN relaxed. They are from PBE0 with 1/ε∞ of exact exchange, in one snapshot of PET-MAD's zero-point and 300 K vibrations. The channel's edges are HSE06's at r²SCAN's lattice, with the valence edge raised as spin–orbit coupling raises r²SCAN's. The code is our DFT code, but for the channel's lattice and spin–orbit shift and the glass's ε∞, which are VASP's.", "check_against_measurements": {"summary": "This method failed its check, on eight pairs whose measured values were already known, all by internal photoemission in one group. The insulator's conduction edge over the channel's valence edge was 0.46 eV off about its mean miss (root mean square), where 0.35 was asked. The same stacks gave about 0.6 without the DFT melt, and one value for every pair would give 0.22. The edge lay 0.4 eV too low on silicon, on average, with ZrO₂'s 0.9 eV too low, and 0.4 eV too high on Ge and GaAs. Barriers for holes weren't scored. The channel's gap, which the barrier for electrons subtracts, is unchecked, as are the density, the permittivity and the bonds.", "properties": {}}, "caveats": ["The channel's faces keep much of the shape that the potential gave them. In trials, about three quarters of silicon's bonds to the insulator outlasted the DFT melt, and a third of Ge's and GaAs's. A silica-rich glass may melt only in part, as half or more of a silica layer's bonds outlasted it too.", "A stack has a gap if r²SCAN gives it over 0.3 eV at its one k-point. The others are averaged in, and the mean is unsound if they are the majority.", "By our own rule, a cell is partly crystallised if its cations' strongest Bragg peak is over half a perfect crystal's. Glassy ones have 0.15 to 0.4 of it, and some lie between.", "The hybrid's gaps of these glasses can miss those of real films by about 2 eV either way. Silica's is 9.9 eV against a measured 8.9 (Afanas'ev and Stesmans, 2000)."], "this_stack": {"electron_barrier_ev": 2.171, "hole_barrier_ev": 3.085, "r2scan_gap_at_one_k_point_ev": 1.345}, "mean_of_all_stacks": {"electron_barrier_ev": 2.383, "hole_barrier_ev": 2.874, "percent_with_a_gap": 75.0}, "partly_crystallised": false, "strongest_bragg_peak_of_the_cations": 0.184, "mean_atom_of_the_channel_faces": {"bonds_to_insulator_anions": 2.188, "bonds_to_insulator_cations": 0.062, "bonds_along_the_face": 0.0, "share_with_under_four_bonds": 0.0}, "largest_force_left_ev_angstrom": 0.656, "without_the_dft_melt": {"electron_barrier_ev": 2.753, "hole_barrier_ev": 2.503}, "share_of_face_bonds_that_outlasted_the_dft_melt": 0.34, "share_of_insulator_bonds_that_outlasted_it": 0.15, "oxygen_oxygen_bonds": 0, "structure_from_learned_potential": {"lattice_angstrom": [[11.782, 0.0, 0.0], [0.0, 11.782, 0.0], [0.0, 0.0, 31.417]], "sites_fractional": [["Ga", 0.9826, 0.9823, 0.4604], ["In", 0.2834, 0.2757, 0.4726], ["Ga", 0.9973, 0.5031, 0.4694], ["In", 0.2401, 0.6872, 0.4826], ["Ga", 0.4909, 0.0265, 0.4728], ["In", 0.7352, 0.2329, 0.4702], ["Ga", 0.5057, 0.5004, 0.4662], ["In", 0.7734, 0.7682, 0.476], ["As", 0.1165, 0.3715, 0.4271], ["As", 0.3825, 0.1336, 0.4201], ["As", 0.1257, 0.8595, 0.4257], ["As", 0.3831, 0.6242, 0.4233], ["As", 0.6218, 0.3743, 0.4206], ["As", 0.88, 0.1269, 0.4199], ["As", 0.6075, 0.8747, 0.4316], ["As", 0.8822, 0.6301, 0.4219], ["Ga", 0.0012, 0.2497, 0.3756], ["In", 0.245, 0.9961, 0.3763], ["Ga", 0.0031, 0.7518, 0.3754], ["In", 0.2471, 0.4971, 0.3761], ["Ga", 0.5027, 0.2536, 0.3738], ["In", 0.742, 0.9937, 0.377], ["Ga", 0.5012, 0.7547, 0.3777], ["In", 0.7527, 0.5032, 0.3744], ["As", 0.1151, 0.125, 0.3281], ["As", 0.385, 0.375, 0.3281], ["As", 0.1151, 0.625, 0.3281], ["As", 0.385, 0.875, 0.3281], ["As", 0.6151, 0.125, 0.3281], ["As", 0.885, 0.375, 0.3281], ["As", 0.6151, 0.625, 0.3281], ["As", 0.885, 0.875, 0.3281], ["Ga", 0.0, 0.0, 0.2812], ["In", 0.25, 0.25, 0.2812], ["Ga", 0.0, 0.5, 0.2812], ["In", 0.25, 0.75, 0.2812], ["Ga", 0.5, 0.0, 0.2812], ["In", 0.75, 0.25, 0.2812], ["Ga", 0.5, 0.5, 0.2812], ["In", 0.75, 0.75, 0.2812], ["As", 0.1151, 0.375, 0.2344], ["As", 0.385, 0.125, 0.2344], ["As", 0.1151, 0.875, 0.2344], ["As", 0.385, 0.625, 0.2344], ["As", 0.6151, 0.375, 0.2344], ["As", 0.885, 0.125, 0.2344], ["As", 0.6151, 0.875, 0.2344], ["As", 0.885, 0.625, 0.2344], ["Ga", 0.0, 0.25, 0.1875], ["In", 0.25, 0.0, 0.1875], ["Ga", 0.0, 0.75, 0.1875], ["In", 0.25, 0.5, 0.1875], ["Ga", 0.5, 0.25, 0.1875], ["In", 0.75, 0.0, 0.1875], ["Ga", 0.5, 0.75, 0.1875], ["In", 0.75, 0.5, 0.1875], ["As", 0.1151, 0.125, 0.1406], ["As", 0.385, 0.375, 0.1406], ["As", 0.1151, 0.625, 0.1406], ["As", 0.385, 0.875, 0.1406], ["As", 0.6151, 0.125, 0.1406], ["As", 0.885, 0.375, 0.1406], ["As", 0.6151, 0.625, 0.1406], ["As", 0.885, 0.875, 0.1406], ["Ga", 0.9988, 0.0033, 0.0923], ["In", 0.2573, 0.2439, 0.0923], ["Ga", 0.9943, 0.5071, 0.0933], ["In", 0.2442, 0.757, 0.095], ["Ga", 0.5028, 0.9965, 0.0943], ["In", 0.7594, 0.2452, 0.0902], ["Ga", 0.5059, 0.4965, 0.0932], ["In", 0.7524, 0.749, 0.0892], ["As", 0.1222, 0.3898, 0.0489], ["As", 0.4019, 0.121, 0.0461], ["As", 0.1164, 0.8813, 0.046], ["As", 0.3937, 0.6379, 0.052], ["As", 0.6273, 0.3803, 0.0419], ["As", 0.9095, 0.1362, 0.041], ["As", 0.6189, 0.883, 0.0408], ["As", 0.8943, 0.6301, 0.0377], ["Ga", 0.0328, 0.3041, 0.9878], ["In", 0.2679, 0.9934, 0.9999], ["Ga", 0.0279, 0.7549, 0.9911], ["In", 0.2331, 0.5486, 0.0092], ["Ga", 0.548, 0.2255, 0.9974], ["In", 0.7586, 0.0198, 0.9977], ["Ga", 0.4733, 0.7739, 0.9998], ["In", 0.7762, 0.4848, 0.9903], ["O", 0.8002, 0.9198, 0.7511], ["O", 0.641, 0.1445, 0.6753], ["Sc", 0.1987, 0.9537, 0.522], ["O", 0.614, 0.345, 0.8276], ["O", 0.3914, 0.4868, 0.8189], ["Sc", 0.8087, 0.201, 0.9251], ["Sc", 0.4317, 0.3503, 0.5538], ["Sc", 0.888, 0.4751, 0.8985], ["O", 0.9845, 0.6174, 0.9088], ["O", 0.1778, 0.9873, 0.9429], ["Sc", 0.2161, 0.9395, 0.8305], ["Sc", 0.6759, 0.8233, 0.7864], ["Sc", 0.5004, 0.6284, 0.5661], ["Sc", 0.8798, 0.3067, 0.5565], ["Sc", 0.4108, 0.1206, 0.7702], ["O", 0.7605, 0.2476, 0.6051], ["O", 0.3281, 0.2761, 0.786], ["Sc", 0.9428, 0.898, 0.7897], ["O", 0.9047, 0.3083, 0.6833], ["O", 0.2965, 0.2312, 0.5385], ["Sc", 0.4242, 0.3203, 0.8429], ["O", 0.9503, 0.7466, 0.7444], ["Sc", 0.4212, 0.825, 0.7563], ["O", 0.5914, 0.1521, 0.7588], ["Sc", 0.6466, 0.1581, 0.8214], ["O", 0.8214, 0.5065, 0.8389], ["Sc", 0.0454, 0.6853, 0.6578], ["Sc", 0.5929, 0.5777, 0.7207], ["O", 0.869, 0.0889, 0.6965], ["O", 0.2839, 0.4877, 0.9482], ["Sc", 0.1368, 0.6901, 0.7663], ["O", 0.6791, 0.1709, 0.9721], ["O", 0.9241, 0.9631, 0.8547], ["O", 0.0264, 0.2758, 0.5847], ["Sc", 0.1605, 0.9538, 0.7196], ["O", 0.3204, 0.1843, 0.6258], ["Sc", 0.7506, 0.5089, 0.5241], ["Sc", 0.5725, 0.2944, 0.7188], ["Sc", 0.2492, 0.8365, 0.9193], ["O", 0.1739, 0.6589, 0.7024], ["O", 0.3544, 0.8485, 0.9742], ["Sc", 0.0071, 0.2044, 0.6474], ["O", 0.726, 0.01, 0.5817], ["Sc", 0.8695, 0.6397, 0.7867], ["O", 0.0351, 0.2805, 0.8218], ["O", 0.2988, 0.7121, 0.7876], ["Sc", 0.1994, 0.2839, 0.5925], ["Sc", 0.1497, 0.5691, 0.91], ["Sc", 0.3917, 0.46, 0.6446], ["O", 0.6567, 0.974, 0.8235], ["Sc", 0.2457, 0.1975, 0.6889], ["O", 0.055, 0.0359, 0.5093], ["Sc", 0.8494, 0.4576, 0.7003], ["O", 0.4618, 0.6852, 0.7121], ["Sc", 0.6678, 0.1617, 0.5542], ["O", 0.2047, 0.7942, 0.6299], ["O", 0.1723, 0.7889, 0.5329], ["O", 0.5147, 0.7813, 0.8124], ["O", 0.8123, 0.2215, 0.7918], ["O", 0.375, 0.9975, 0.5133], ["O", 0.2408, 0.0912, 0.7445], ["O", 0.5726, 0.9012, 0.7407], ["Sc", 0.9071, 0.006, 0.5506], ["O", 0.9923, 0.077, 0.7776], ["O", 0.768, 0.3451, 0.8961], ["O", 0.8764, 0.9034, 0.4949], ["O", 0.1637, 0.4861, 0.766], ["O", 0.5272, 0.4705, 0.5877], ["O", 0.4086, 0.3981, 0.4934], ["O", 0.9759, 0.1659, 0.8995], ["Sc", 0.3196, 0.3194, 0.9372], ["Sc", 0.765, 0.3866, 0.795], ["O", 0.4801, 0.144, 0.8346], ["Sc", 0.3138, 0.7269, 0.677], ["Sc", 0.9225, 0.1357, 0.8365], ["O", 0.487, 0.0046, 0.6133], ["O", 0.3003, 0.6537, 0.8898], ["Sc", 0.1512, 0.1865, 0.7866], ["O", 0.7241, 0.9292, 0.6643], ["Sc", 0.0201, 0.9879, 0.9158], ["O", 0.3719, 0.6268, 0.6249], ["O", 0.3398, 0.8975, 0.8739], ["O", 0.0332, 0.6292, 0.8143], ["O", 0.1137, 0.8502, 0.876], ["O", 0.4952, 0.4447, 0.7356], ["O", 0.6984, 0.5298, 0.6644], ["Sc", 0.8719, 0.8507, 0.6956], ["O", 0.1595, 0.0958, 0.8425], ["O", 0.2903, 0.4244, 0.6947], ["O", 0.7363, 0.5485, 0.9287], ["O", 0.9108, 0.463, 0.763], ["O", 0.7615, 0.1288, 0.869], ["O", 0.034, 0.8719, 0.6782], ["O", 0.9861, 0.8382, 0.9449], ["Sc", 0.9474, 0.7636, 0.8824], ["O", 0.3744, 0.9636, 0.7946], ["O", 0.357, 0.6583, 0.5369], ["O", 0.1189, 0.8739, 0.7779], ["O", 0.8365, 0.78, 0.8198], ["Sc", 0.7571, 0.6401, 0.6186], ["O", 0.6964, 0.3344, 0.5282], ["O", 0.1434, 0.3065, 0.6532], ["O", 0.0716, 0.6365, 0.594], ["O", 0.8684, 0.7212, 0.6522], ["O", 0.2843, 0.291, 0.8773], ["Sc", 0.6607, 0.3899, 0.6174], ["O", 0.9461, 0.0678, 0.6121], ["Sc", 0.117, 0.4283, 0.7034], ["O", 0.5905, 0.8813, 0.8975], ["O", 0.6063, 0.1146, 0.496], ["O", 0.5474, 0.6105, 0.8761], ["Sc", 0.3712, 0.0819, 0.5723], ["O", 0.8374, 0.1612, 0.5273], ["O", 0.0704, 0.4349, 0.8789], ["Sc", 0.2363, 0.6824, 0.5844], ["Sc", 0.4916, 0.9382, 0.8473], ["Sc", 0.4283, 0.5669, 0.9225], ["Sc", 0.7843, 0.0918, 0.6409], ["O", 0.4788, 0.4073, 0.9034], ["Sc", 0.6219, 0.9035, 0.6141], ["Sc", 0.6422, 0.7199, 0.9122], ["O", 0.0837, 0.608, 0.4984], ["Sc", 0.1163, 0.2588, 0.8824], ["Sc", 0.0424, 0.4565, 0.8097], ["O", 0.3066, 0.4135, 0.5924], ["O", 0.6192, 0.7335, 0.5967], ["Sc", 0.3362, 0.438, 0.7608], ["Sc", 0.7489, 0.9501, 0.8831], ["O", 0.5243, 0.6748, 0.9583], ["O", 0.5144, 0.2131, 0.5784], ["O", 0.3038, 0.8716, 0.7104], ["O", 0.5908, 0.5747, 0.5088], ["O", 0.7796, 0.4909, 0.5861], ["O", 0.9056, 0.3659, 0.9616], ["Sc", 0.4014, 0.6525, 0.833], ["O", 0.9951, 0.5284, 0.6785], ["O", 0.8989, 0.4268, 0.506], ["O", 0.7917, 0.7891, 0.9027], ["O", 0.1469, 0.2754, 0.9493], ["O", 0.0915, 0.2654, 0.732], ["Sc", 0.6758, 0.023, 0.723], ["O", 0.2163, 0.0092, 0.5794], ["O", 0.711, 0.3898, 0.7341], ["O", 0.4306, 0.2265, 0.962], ["O", 0.1318, 0.0761, 0.6681], ["Sc", 0.0004, 0.7193, 0.5457], ["Sc", 0.921, 0.2005, 0.739], ["Sc", 0.0928, 0.9463, 0.6219], ["O", 0.8295, 0.6714, 0.5304], ["Sc", 0.6381, 0.4479, 0.8814], ["O", 0.8337, 0.0196, 0.9375], ["O", 0.4188, 0.1862, 0.7058], ["O", 0.9898, 0.8695, 0.5766], ["Sc", 0.4879, 0.1656, 0.646], ["O", 0.5287, 0.3425, 0.6561], ["O", 0.7053, 0.6552, 0.7589], ["O", 0.1473, 0.665, 0.9685]]}, "structure_after_r2scan_melt": {"lattice_angstrom": [[11.782, 0.0, 0.0], [0.0, 11.782, 0.0], [0.0, 0.0, 31.417]], "sites_fractional": [["Ga", 0.9976, 0.9563, 0.4619], ["In", 0.2725, 0.2744, 0.4737], ["Ga", 0.9941, 0.5099, 0.4722], ["In", 0.2408, 0.715, 0.4697], ["Ga", 0.4992, 0.0372, 0.4747], ["In", 0.7258, 0.2254, 0.4806], ["Ga", 0.4925, 0.469, 0.4662], ["In", 0.7713, 0.7982, 0.4905], ["As", 0.1047, 0.3726, 0.4268], ["As", 0.3853, 0.1421, 0.4223], ["As", 0.1303, 0.8508, 0.4165], ["As", 0.3921, 0.6116, 0.4213], ["As", 0.6249, 0.3616, 0.4218], ["As", 0.8777, 0.1119, 0.427], ["As", 0.6121, 0.8831, 0.4351], ["As", 0.8721, 0.6384, 0.4281], ["Ga", 0.9942, 0.2423, 0.3788], ["In", 0.2542, 0.0034, 0.3761], ["Ga", 0.9917, 0.7441, 0.3752], ["In", 0.2439, 0.4943, 0.3751], ["Ga", 0.504, 0.2541, 0.3731], ["In", 0.7425, 0.996, 0.3778], ["Ga", 0.5049, 0.7516, 0.3784], ["In", 0.7508, 0.5044, 0.378], ["As", 0.1151, 0.125, 0.3281], ["As", 0.385, 0.375, 0.3281], ["As", 0.1151, 0.625, 0.3281], ["As", 0.385, 0.875, 0.3281], ["As", 0.6151, 0.125, 0.3281], ["As", 0.885, 0.375, 0.3281], ["As", 0.6151, 0.625, 0.3281], ["As", 0.885, 0.875, 0.3281], ["Ga", 0.0, 0.0, 0.2812], ["In", 0.25, 0.25, 0.2812], ["Ga", 0.0, 0.5, 0.2812], ["In", 0.25, 0.75, 0.2812], ["Ga", 0.5, 0.0, 0.2812], ["In", 0.75, 0.25, 0.2812], ["Ga", 0.5, 0.5, 0.2812], ["In", 0.75, 0.75, 0.2812], ["As", 0.1151, 0.375, 0.2344], ["As", 0.385, 0.125, 0.2344], ["As", 0.1151, 0.875, 0.2344], ["As", 0.385, 0.625, 0.2344], ["As", 0.6151, 0.375, 0.2344], ["As", 0.885, 0.125, 0.2344], ["As", 0.6151, 0.875, 0.2344], ["As", 0.885, 0.625, 0.2344], ["Ga", 0.0, 0.25, 0.1875], ["In", 0.25, 0.0, 0.1875], ["Ga", 0.0, 0.75, 0.1875], ["In", 0.25, 0.5, 0.1875], ["Ga", 0.5, 0.25, 0.1875], ["In", 0.75, 0.0, 0.1875], ["Ga", 0.5, 0.75, 0.1875], ["In", 0.75, 0.5, 0.1875], ["As", 0.1151, 0.125, 0.1406], ["As", 0.385, 0.375, 0.1406], ["As", 0.1151, 0.625, 0.1406], ["As", 0.385, 0.875, 0.1406], ["As", 0.6151, 0.125, 0.1406], ["As", 0.885, 0.375, 0.1406], ["As", 0.6151, 0.625, 0.1406], ["As", 0.885, 0.875, 0.1406], ["Ga", 0.9975, 0.9994, 0.0925], ["In", 0.2552, 0.242, 0.0913], ["Ga", 0.006, 0.4911, 0.0926], ["In", 0.2538, 0.7528, 0.0944], ["Ga", 0.5077, 0.9992, 0.092], ["In", 0.7523, 0.2405, 0.0923], ["Ga", 0.5026, 0.5016, 0.0947], ["In", 0.7549, 0.7457, 0.0896], ["As", 0.13, 0.3801, 0.0412], ["As", 0.395, 0.1147, 0.0412], ["As", 0.1246, 0.8707, 0.0426], ["As", 0.389, 0.6266, 0.048], ["As", 0.6182, 0.3842, 0.0438], ["As", 0.9024, 0.1323, 0.0461], ["As", 0.6202, 0.8759, 0.04], ["As", 0.8923, 0.6137, 0.0435], ["Ga", 0.0351, 0.2954, 0.9782], ["In", 0.279, 0.9649, 0.9938], ["Ga", 0.0233, 0.7305, 0.9972], ["In", 0.2441, 0.5331, 0.9971], ["Ga", 0.5244, 0.2431, 0.9999], ["In", 0.7495, 0.0307, 0.0012], ["Ga", 0.4907, 0.7508, 0.9966], ["In", 0.7806, 0.4723, 0.9949], ["O", 0.2969, 0.4881, 0.7708], ["O", 0.943, 0.1623, 0.7008], ["Sc", 0.2107, 0.9886, 0.5317], ["O", 0.657, 0.3597, 0.5195], ["O", 0.8242, 0.8729, 0.7695], ["Sc", 0.6902, 0.0155, 0.8862], ["Sc", 0.6593, 0.8436, 0.582], ["Sc", 0.7644, 0.2472, 0.9374], ["O", 0.6349, 0.153, 0.7931], ["O", 0.4675, 0.3091, 0.9472], ["Sc", 0.9668, 0.0666, 0.9146], ["Sc", 0.7618, 0.2275, 0.8306], ["Sc", 0.1863, 0.4438, 0.7227], ["Sc", 0.0174, 0.164, 0.5357], ["Sc", 0.074, 0.6641, 0.6397], ["O", 0.6246, 0.6675, 0.7366], ["O", 0.5174, 0.0532, 0.8791], ["Sc", 0.5635, 0.4786, 0.8255], ["O", 0.5277, 0.8779, 0.6812], ["O", 0.1477, 0.2813, 0.7175], ["Sc", 0.0234, 0.3079, 0.8652], ["O", 0.8409, 0.5939, 0.7622], ["Sc", 0.867, 0.7872, 0.914], ["O", 0.8208, 0.3702, 0.7406], ["Sc", 0.9285, 0.9492, 0.8143], ["O", 0.1164, 0.9194, 0.8147], ["Sc", 0.1713, 0.8413, 0.7607], ["Sc", 0.5824, 0.7009, 0.6754], ["O", 0.6243, 0.847, 0.8093], ["O", 0.3193, 0.19, 0.8649], ["Sc", 0.9949, 0.6537, 0.733], ["O", 0.6462, 0.1664, 0.9769], ["O", 0.9619, 0.9138, 0.8777], ["O", 0.4527, 0.1085, 0.6913], ["Sc", 0.5155, 0.4906, 0.9431], ["O", 0.6345, 0.3199, 0.6908], ["Sc", 0.5005, 0.6653, 0.5465], ["Sc", 0.4372, 0.592, 0.7493], ["Sc", 0.0799, 0.5457, 0.9054], ["O", 0.1919, 0.1513, 0.6419], ["O", 0.1086, 0.6208, 0.9655], ["Sc", 0.7938, 0.2438, 0.6989], ["O", 0.6443, 0.2401, 0.5942], ["Sc", 0.7725, 0.5095, 0.8839], ["O", 0.1005, 0.1287, 0.8781], ["O", 0.4799, 0.6349, 0.8073], ["Sc", 0.2476, 0.5305, 0.546], ["Sc", 0.4905, 0.23, 0.8905], ["Sc", 0.5215, 0.3017, 0.5573], ["O", 0.5059, 0.9826, 0.7656], ["Sc", 0.2781, 0.1789, 0.6968], ["O", 0.8469, 0.1886, 0.5297], ["Sc", 0.9169, 0.4024, 0.5869], ["O", 0.2437, 0.993, 0.7082], ["Sc", 0.4428, 0.0197, 0.5716], ["O", 0.391, 0.2201, 0.7682], ["O", 0.6, 0.0089, 0.6056], ["O", 0.2373, 0.8462, 0.8944], ["O", 0.5475, 0.4495, 0.7566], ["O", 0.3963, 0.1894, 0.5762], ["O", 0.9779, 0.0487, 0.7678], ["O", 0.7334, 0.4045, 0.8288], ["Sc", 0.1759, 0.9668, 0.6451], ["O", 0.7114, 0.6348, 0.84], ["O", 0.4669, 0.3395, 0.8408], ["O", 0.9458, 0.8398, 0.4992], ["O", 0.696, 0.5443, 0.6667], ["O", 0.3793, 0.9981, 0.5115], ["O", 0.3889, 0.3936, 0.5031], ["O", 0.7916, 0.0414, 0.8328], ["Sc", 0.206, 0.1903, 0.9225], ["Sc", 0.8901, 0.4487, 0.7941], ["O", 0.3537, 0.3544, 0.6889], ["Sc", 0.4715, 0.1062, 0.8057], ["Sc", 0.6861, 0.9928, 0.7743], ["O", 0.1142, 0.5928, 0.4995], ["O", 0.171, 0.3992, 0.845], ["Sc", 0.5924, 0.0322, 0.6694], ["O", 0.5184, 0.423, 0.6023], ["Sc", 0.1093, 0.7847, 0.8598], ["O", 0.3486, 0.7974, 0.7568], ["O", 0.3771, 0.8255, 0.9647], ["O", 0.0694, 0.1471, 0.9603], ["O", 0.8952, 0.2171, 0.8929], ["O", 0.1324, 0.5864, 0.6945], ["O", 0.1645, 0.6433, 0.5814], ["Sc", 0.8221, 0.6273, 0.6293], ["O", 0.3044, 0.0582, 0.9374], ["O", 0.4064, 0.6329, 0.5995], ["O", 0.3566, 0.9707, 0.8297], ["O", 0.0278, 0.8306, 0.7274], ["O", 0.2033, 0.6298, 0.8719], ["O", 0.0061, 0.9791, 0.656], ["O", 0.7078, 0.8556, 0.8993], ["Sc", 0.3007, 0.3091, 0.8173], ["O", 0.9303, 0.8278, 0.9688], ["O", 0.7807, 0.9359, 0.5542], ["O", 0.1183, 0.7031, 0.7936], ["O", 0.4485, 0.5947, 0.685], ["Sc", 0.9201, 0.9737, 0.7142], ["O", 0.9008, 0.4658, 0.5177], ["O", 0.3406, 0.6586, 0.5239], ["O", 0.96, 0.7682, 0.5936], ["O", 0.9745, 0.5363, 0.6109], ["O", 0.9423, 0.4598, 0.8669], ["Sc", 0.7292, 0.5106, 0.5253], ["O", 0.0543, 0.4868, 0.7689], ["Sc", 0.4032, 0.9337, 0.7194], ["O", 0.9937, 0.6832, 0.8881], ["O", 0.5967, 0.1164, 0.5116], ["O", 0.5496, 0.6581, 0.9548], ["Sc", 0.9856, 0.1638, 0.638], ["O", 0.848, 0.0828, 0.6153], ["O", 0.9358, 0.2741, 0.8087], ["Sc", 0.2933, 0.7691, 0.5867], ["Sc", 0.3298, 0.7048, 0.9117], ["Sc", 0.1748, 0.5471, 0.8118], ["Sc", 0.726, 0.7231, 0.7861], ["O", 0.7033, 0.4182, 0.9373], ["Sc", 0.3936, 0.489, 0.636], ["Sc", 0.6214, 0.7071, 0.8935], ["O", 0.184, 0.8229, 0.5301], ["Sc", 0.0313, 0.2077, 0.7594], ["Sc", 0.7006, 0.4957, 0.727], ["O", 0.7629, 0.491, 0.5872], ["O", 0.1995, 0.7967, 0.6396], ["Sc", 0.6749, 0.3846, 0.6286], ["Sc", 0.3848, 0.9449, 0.8946], ["O", 0.3466, 0.5477, 0.9429], ["O", 0.7015, 0.7035, 0.542], ["O", 0.4906, 0.8317, 0.5639], ["O", 0.5698, 0.565, 0.5023], ["O", 0.1888, 0.2239, 0.5294], ["O", 0.8823, 0.3313, 0.9749], ["Sc", 0.4567, 0.8163, 0.8101], ["O", 0.9244, 0.6719, 0.6762], ["O", 0.0917, 0.0524, 0.4928], ["O", 0.5656, 0.5274, 0.8865], ["O", 0.7733, 0.6425, 0.9218], ["O", 0.1719, 0.1877, 0.7965], ["Sc", 0.4916, 0.3051, 0.7247], ["O", 0.0354, 0.2711, 0.5888], ["O", 0.845, 0.3131, 0.6425], ["O", 0.4569, 0.7847, 0.8775], ["O", 0.0633, 0.0309, 0.5746], ["Sc", 0.0472, 0.7275, 0.541], ["Sc", 0.729, 0.1082, 0.5698], ["Sc", 0.9281, 0.9376, 0.5946], ["O", 0.2915, 0.9576, 0.5919], ["Sc", 0.2035, 0.0616, 0.8333], ["O", 0.8013, 0.0552, 0.9369], ["O", 0.7339, 0.0463, 0.7122], ["O", 0.7032, 0.7572, 0.6322], ["Sc", 0.2334, 0.2552, 0.5893], ["O", 0.2685, 0.4216, 0.5942], ["O", 0.6662, 0.2134, 0.8835], ["O", 0.1071, 0.3558, 0.928]]}, "structure_after_r2scan": {"lattice_angstrom": [[11.782, 0.0, 0.0], [0.0, 11.782, 0.0], [0.0, 0.0, 31.417]], "sites_fractional": [["Ga", 0.9862, 0.9614, 0.4654], ["In", 0.2665, 0.2777, 0.4791], ["Ga", 0.9921, 0.5175, 0.4746], ["In", 0.2312, 0.721, 0.4679], ["Ga", 0.4946, 0.0367, 0.476], ["In", 0.7224, 0.223, 0.484], ["Ga", 0.4813, 0.4746, 0.4692], ["In", 0.7645, 0.7861, 0.4823], ["As", 0.1032, 0.3722, 0.4306], ["As", 0.3807, 0.1449, 0.4242], ["As", 0.119, 0.8619, 0.4191], ["As", 0.3812, 0.6132, 0.4208], ["As", 0.6146, 0.3587, 0.4247], ["As", 0.8695, 0.1143, 0.4281], ["As", 0.6033, 0.8811, 0.4324], ["As", 0.8703, 0.6351, 0.4268], ["Ga", 0.992, 0.2413, 0.3796], ["In", 0.2527, 0.0033, 0.377], ["Ga", 0.994, 0.7439, 0.3749], ["In", 0.2397, 0.4903, 0.3766], ["Ga", 0.5012, 0.2523, 0.3739], ["In", 0.7407, 0.9943, 0.3778], ["Ga", 0.4977, 0.7474, 0.3778], ["In", 0.7457, 0.4969, 0.3781], ["As", 0.1151, 0.125, 0.3281], ["As", 0.385, 0.375, 0.3281], ["As", 0.1151, 0.625, 0.3281], ["As", 0.385, 0.875, 0.3281], ["As", 0.6151, 0.125, 0.3281], ["As", 0.885, 0.375, 0.3281], ["As", 0.6151, 0.625, 0.3281], ["As", 0.885, 0.875, 0.3281], ["Ga", 0.0, 0.0, 0.2812], ["In", 0.25, 0.25, 0.2812], ["Ga", 0.0, 0.5, 0.2812], ["In", 0.25, 0.75, 0.2812], ["Ga", 0.5, 0.0, 0.2812], ["In", 0.75, 0.25, 0.2812], ["Ga", 0.5, 0.5, 0.2812], ["In", 0.75, 0.75, 0.2812], ["As", 0.1151, 0.375, 0.2344], ["As", 0.385, 0.125, 0.2344], ["As", 0.1151, 0.875, 0.2344], ["As", 0.385, 0.625, 0.2344], ["As", 0.6151, 0.375, 0.2344], ["As", 0.885, 0.125, 0.2344], ["As", 0.6151, 0.875, 0.2344], ["As", 0.885, 0.625, 0.2344], ["Ga", 0.0, 0.25, 0.1875], ["In", 0.25, 0.0, 0.1875], ["Ga", 0.0, 0.75, 0.1875], ["In", 0.25, 0.5, 0.1875], ["Ga", 0.5, 0.25, 0.1875], ["In", 0.75, 0.0, 0.1875], ["Ga", 0.5, 0.75, 0.1875], ["In", 0.75, 0.5, 0.1875], ["As", 0.1151, 0.125, 0.1406], ["As", 0.385, 0.375, 0.1406], ["As", 0.1151, 0.625, 0.1406], ["As", 0.385, 0.875, 0.1406], ["As", 0.6151, 0.125, 0.1406], ["As", 0.885, 0.375, 0.1406], ["As", 0.6151, 0.625, 0.1406], ["As", 0.885, 0.875, 0.1406], ["Ga", 0.9946, 0.0047, 0.092], ["In", 0.2518, 0.2475, 0.0906], ["Ga", 0.0019, 0.4975, 0.0925], ["In", 0.2487, 0.754, 0.0933], ["Ga", 0.5025, 0.0001, 0.092], ["In", 0.7505, 0.251, 0.0906], ["Ga", 0.5008, 0.5025, 0.0929], ["In", 0.7494, 0.7508, 0.0905], ["As", 0.1235, 0.3817, 0.04], ["As", 0.3929, 0.1261, 0.0422], ["As", 0.1233, 0.882, 0.0433], ["As", 0.3884, 0.6341, 0.0463], ["As", 0.6246, 0.3994, 0.0435], ["As", 0.9005, 0.1384, 0.045], ["As", 0.6162, 0.8805, 0.0399], ["As", 0.8945, 0.6252, 0.0455], ["Ga", 0.0244, 0.2973, 0.9784], ["In", 0.2811, 0.9756, 0.9946], ["Ga", 0.0169, 0.7456, 0.999], ["In", 0.2397, 0.5356, 0.9958], ["Ga", 0.5194, 0.2584, 0.0004], ["In", 0.744, 0.0349, 0.0015], ["Ga", 0.4912, 0.7594, 0.994], ["In", 0.7942, 0.4995, 0.9879], ["O", 0.2962, 0.5, 0.7751], ["O", 0.9476, 0.1774, 0.7052], ["Sc", 0.2062, 0.0119, 0.5354], ["O", 0.6499, 0.3574, 0.5213], ["O", 0.813, 0.8853, 0.7743], ["Sc", 0.6792, 0.0207, 0.8876], ["Sc", 0.6565, 0.8591, 0.5837], ["Sc", 0.7515, 0.2587, 0.9382], ["O", 0.6192, 0.1643, 0.7989], ["O", 0.4628, 0.3211, 0.9476], ["Sc", 0.9525, 0.0816, 0.9131], ["Sc", 0.7555, 0.2383, 0.8345], ["Sc", 0.1988, 0.459, 0.7215], ["Sc", 0.0145, 0.1719, 0.5409], ["Sc", 0.0767, 0.6764, 0.6405], ["O", 0.629, 0.6907, 0.7407], ["O", 0.5081, 0.0577, 0.8803], ["Sc", 0.5553, 0.4835, 0.824], ["O", 0.5435, 0.895, 0.6842], ["O", 0.1507, 0.2998, 0.7227], ["Sc", 0.0148, 0.3226, 0.8664], ["O", 0.8356, 0.612, 0.7679], ["Sc", 0.8575, 0.7919, 0.913], ["O", 0.8094, 0.3885, 0.7414], ["Sc", 0.9206, 0.9602, 0.8171], ["O", 0.1058, 0.9276, 0.8146], ["Sc", 0.1701, 0.8545, 0.7598], ["Sc", 0.595, 0.7248, 0.6793], ["O", 0.6184, 0.859, 0.8212], ["O", 0.3199, 0.1905, 0.8596], ["Sc", 0.9988, 0.6617, 0.7353], ["O", 0.6404, 0.1765, 0.9794], ["O", 0.9405, 0.9335, 0.8805], ["O", 0.4387, 0.1074, 0.6946], ["Sc", 0.5208, 0.5034, 0.9394], ["O", 0.627, 0.2927, 0.6882], ["Sc", 0.4965, 0.6874, 0.5423], ["Sc", 0.434, 0.6157, 0.7495], ["Sc", 0.0318, 0.5778, 0.9098], ["O", 0.1902, 0.16, 0.6517], ["O", 0.1112, 0.6431, 0.9654], ["Sc", 0.7951, 0.2578, 0.7012], ["O", 0.6444, 0.2522, 0.5977], ["Sc", 0.7663, 0.5244, 0.8841], ["O", 0.089, 0.1467, 0.8738], ["O", 0.4935, 0.6487, 0.8083], ["Sc", 0.2671, 0.5477, 0.5529], ["Sc", 0.4814, 0.2367, 0.8923], ["Sc", 0.5176, 0.3136, 0.5635], ["O", 0.5014, 0.9825, 0.7702], ["Sc", 0.2659, 0.1673, 0.7148], ["O", 0.8464, 0.1964, 0.5343], ["Sc", 0.9192, 0.4119, 0.5905], ["O", 0.2404, 0.9876, 0.7136], ["Sc", 0.4445, 0.0306, 0.5739], ["O", 0.3932, 0.2337, 0.7663], ["O", 0.5968, 0.0228, 0.6089], ["O", 0.2229, 0.8524, 0.8967], ["O", 0.5486, 0.466, 0.7555], ["O", 0.3985, 0.1987, 0.582], ["O", 0.9657, 0.0644, 0.7718], ["O", 0.7248, 0.4227, 0.8291], ["Sc", 0.1771, 0.9781, 0.6479], ["O", 0.7433, 0.6794, 0.8548], ["O", 0.456, 0.3588, 0.8451], ["O", 0.9319, 0.8393, 0.4995], ["O", 0.6993, 0.5562, 0.6703], ["O", 0.3741, 0.0118, 0.5142], ["O", 0.3744, 0.4054, 0.5073], ["O", 0.7791, 0.0555, 0.8345], ["Sc", 0.194, 0.1997, 0.9197], ["Sc", 0.8907, 0.4577, 0.7938], ["O", 0.3586, 0.4034, 0.693], ["Sc", 0.4589, 0.1099, 0.8091], ["Sc", 0.6785, 0.0077, 0.7782], ["O", 0.1081, 0.6074, 0.5001], ["O", 0.1611, 0.382, 0.8364], ["Sc", 0.5928, 0.0603, 0.6722], ["O", 0.522, 0.4352, 0.6088], ["Sc", 0.113, 0.7888, 0.8554], ["O", 0.3595, 0.7936, 0.7552], ["O", 0.3787, 0.8412, 0.9622], ["O", 0.0623, 0.1497, 0.958], ["O", 0.8764, 0.2342, 0.8899], ["O", 0.137, 0.6012, 0.6957], ["O", 0.164, 0.6567, 0.5817], ["Sc", 0.8257, 0.6368, 0.6314], ["O", 0.2938, 0.0671, 0.9363], ["O", 0.3904, 0.6291, 0.5913], ["O", 0.3447, 0.9703, 0.8305], ["O", 0.0232, 0.8397, 0.7334], ["O", 0.1847, 0.626, 0.8748], ["O", 0.0074, 0.9865, 0.6622], ["O", 0.6923, 0.8625, 0.9096], ["Sc", 0.3043, 0.3194, 0.8143], ["O", 0.9239, 0.8321, 0.9668], ["O", 0.787, 0.9515, 0.5651], ["O", 0.135, 0.7111, 0.7939], ["O", 0.4544, 0.6292, 0.684], ["Sc", 0.9154, 0.9887, 0.7188], ["O", 0.8965, 0.4755, 0.5196], ["O", 0.3377, 0.6864, 0.5193], ["O", 0.9608, 0.7758, 0.5972], ["O", 0.9757, 0.5478, 0.614], ["O", 0.941, 0.4807, 0.8624], ["Sc", 0.7219, 0.5062, 0.5284], ["O", 0.048, 0.503, 0.7682], ["Sc", 0.4105, 0.9365, 0.7189], ["O", 0.9823, 0.7127, 0.8799], ["O", 0.597, 0.1079, 0.5138], ["O", 0.5617, 0.6725, 0.9522], ["Sc", 0.9948, 0.173, 0.6429], ["O", 0.8491, 0.1003, 0.6232], ["O", 0.9305, 0.2888, 0.808], ["Sc", 0.2881, 0.7903, 0.585], ["Sc", 0.3052, 0.7066, 0.9141], ["Sc", 0.1647, 0.5475, 0.8138], ["Sc", 0.726, 0.7414, 0.7933], ["O", 0.6904, 0.4296, 0.9369], ["Sc", 0.3972, 0.5078, 0.6389], ["Sc", 0.5976, 0.7324, 0.8878], ["O", 0.1733, 0.8442, 0.5347], ["Sc", 0.0322, 0.2202, 0.7612], ["Sc", 0.7075, 0.5281, 0.7313], ["O", 0.761, 0.4979, 0.5898], ["O", 0.1981, 0.8111, 0.64], ["Sc", 0.6762, 0.3928, 0.6336], ["Sc", 0.3723, 0.9483, 0.8975], ["O", 0.3515, 0.5592, 0.9433], ["O", 0.6813, 0.7292, 0.5386], ["O", 0.4812, 0.8437, 0.5705], ["O", 0.5647, 0.5631, 0.5059], ["O", 0.1958, 0.2079, 0.5357], ["O", 0.8773, 0.343, 0.9729], ["Sc", 0.4529, 0.8276, 0.8109], ["O", 0.9251, 0.6792, 0.6796], ["O", 0.0737, 0.0577, 0.4971], ["O", 0.5772, 0.5518, 0.8829], ["O", 0.8491, 0.6049, 0.9333], ["O", 0.1887, 0.1597, 0.7822], ["Sc", 0.4877, 0.3251, 0.7232], ["O", 0.0405, 0.282, 0.5926], ["O", 0.8446, 0.331, 0.6457], ["O", 0.4339, 0.7869, 0.8777], ["O", 0.0587, 0.0453, 0.5828], ["Sc", 0.0425, 0.7388, 0.5421], ["Sc", 0.7348, 0.1176, 0.5767], ["Sc", 0.9261, 0.9465, 0.6029], ["O", 0.2902, 0.9765, 0.5941], ["Sc", 0.1966, 0.0656, 0.8324], ["O", 0.7912, 0.0702, 0.9363], ["O", 0.7331, 0.0632, 0.7165], ["O", 0.7061, 0.7658, 0.632], ["Sc", 0.2386, 0.2581, 0.597], ["O", 0.2745, 0.425, 0.5989], ["O", 0.6527, 0.2229, 0.8857], ["O", 0.0988, 0.356, 0.9268]]}, "definitions": "The barrier for holes is the channel's valence edge less the insulator's, and that for electrons is the insulator's conduction edge less the channel's. By our own rule, the glass's valence edge passes over one filled level for every 20 anions, which in oxides usually puts it 0.2 to 0.7 eV under the highest, and with nitrogen can put it further. Its conduction edge passes over up to as many empty levels that are spread over fewer than ten atoms.", "run_times": ["r²SCAN and HSE06 on the channel's crystal in our DFT code (8 atoms): 279 s on 16 vCPUs (AMD EPYC).", "melt, quench and vibrations of the glass with PET-MAD, 6 runs (105 atoms): 959 to 2,937 s each on 4 vCPUs (AMD EPYC, Intel Xeon).", "r²SCAN relaxation of the glass in our DFT code, 6 runs (105 atoms): 75 to 466 s each on 16 vCPUs (AMD EPYC, Intel Xeon).", "levels of the glass in our DFT code, once with HSE06 and twice with dielectric-dependent PBE0, 6 runs (105 atoms): 253 to 497 s each on 16 vCPUs (AMD EPYC).", "melt and quench of the insulator on the channel with PET-MAD, 4 runs (245 atoms): 587 to 1,007 s each on 16 vCPUs (AMD EPYC, Intel Xeon).", "r²SCAN dynamics of the stack in our DFT code, 156 runs (245 atoms): 959 to 4,253 s each on 16 vCPUs (AMD EPYC, Intel Xeon).", "r²SCAN relaxation of the stack in our DFT code, 8 runs (245 atoms): 270 to 1,103 s each on 16 vCPUs (AMD EPYC, Intel Xeon)."]}